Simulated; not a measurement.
{"formula": "BaCo2(PO4)2", "space_group": "R-3", "property": "infrared spectrum", "method": {"name": "r²SCAN+U (U = 2.3 eV on Co), from the harmonic vibrations at Γ and the Born charges, with those charges from Berry phases, and with the electronic permittivity in HSE06", "program": "dft", "known_error": "In our tests of r²SCAN on 200 measured infrared and Raman lines of 41 crystals, half of the frequencies were within 1.6% and nine in ten within 7%, soft ones worst, but no intensity was compared with a measurement; none of those tests was on a magnet."}, "notes": ["In our tests HSE06's electronic permittivity was 5% below the measured one in MnO, and 7 to 25% below PBEsol+U's in four oxides.", "By symmetry, the optical modes are 6Ag + 6Eg, seen in Raman spectra alone; and 6Au + 6Eu, seen in infrared spectra alone.", "The lines are at their harmonic, transverse frequencies. Stability away from Γ wasn't calculated. Intensities are areas, averaged over directions and for a mole of the formula as it's written. A relative one has the largest as 100, and is null where symmetry forbids the line. Brackets give the direction of the field that is absorbed. Only the main shares of the kinetic energy are given. A line with no motion named may still stretch bonds.", "The remaining notes are on the crystal's structure and ground state.", "In our tests on oxides, the gap in r²SCAN with a U missed measured ones by 0.5 eV on average, and was about as often too wide as too narrow.", "r²SCAN+U can choose the wrong magnetic order, or give one to a crystal that really has none."], "caution": "The crystal's structure or ground state is in some doubt; see the notes after the results.", "structure": {"cell": {"a": 4.86, "c": 23.264}, "sites": [["Ba", "3a", 0, 0, 0], ["Co", "6c", 0, 0, 0.1703], ["P", "6c", 0, 0, 0.4256], ["O", "6c", 0, 0, 0.3605], ["O", "18f", 0.0116, 0.309, 0.5526]], "relaxed_in": "r²SCAN+U (U = 2.3 eV on Co)", "starting_structure": "a measured one from the Crystallography Open Database"}, "values": {"infrared_active_lines": 12, "strongest_line_cm-1": 923, "its_intensity_km_per_mol": 3990, "total_intensity_km_per_mol": 8488, "highest_polar_longitudinal_frequency_cm-1": 1168, "lines": [{"frequency_cm-1": 85, "symmetry": "Eu (⊥ c)", "relative_intensity": 2, "raman_active": false, "kinetic_energy": "Ba 66%, Co 17%"}, {"frequency_cm-1": 97, "symmetry": "Au (∥ c)", "relative_intensity": 4, "raman_active": false, "kinetic_energy": "Ba 68%, O 20%"}, {"frequency_cm-1": 141, "symmetry": "Ag", "relative_intensity": null, "raman_active": true, "kinetic_energy": "Co 93%"}, {"frequency_cm-1": 179, "symmetry": "Eg", "relative_intensity": null, "raman_active": true, "kinetic_energy": "O 61%, P 21%, Co 19%", "motion": "shifts PO₄ groups"}, {"frequency_cm-1": 192, "symmetry": "Eu (⊥ c)", "relative_intensity": 6, "raman_active": false, "kinetic_energy": "O 93%", "motion": "turns PO₄ groups"}, {"frequency_cm-1": 194, "symmetry": "Eg", "relative_intensity": null, "raman_active": true, "kinetic_energy": "O 73%, Co 16%"}, {"frequency_cm-1": 262, "symmetry": "Eu (⊥ c)", "relative_intensity": 22, "raman_active": false, "kinetic_energy": "Co 51%, O 40%"}, {"frequency_cm-1": 269, "symmetry": "Eg", "relative_intensity": null, "raman_active": true, "kinetic_energy": "Co 62%, O 38%"}, {"frequency_cm-1": 272, "symmetry": "Ag", "relative_intensity": null, "raman_active": true, "kinetic_energy": "O 59%, P 41%", "motion": "shifts PO₄ groups"}, {"frequency_cm-1": 295, "symmetry": "Au (∥ c)", "relative_intensity": 7, "raman_active": false, "kinetic_energy": "Co 67%, O 21%", "motion": "stretches Co–O"}, {"frequency_cm-1": 367, "symmetry": "Ag", "relative_intensity": null, "raman_active": true, "kinetic_energy": "O 93%", "motion": "turns PO₄ groups"}, {"frequency_cm-1": 421, "symmetry": "Au (∥ c)", "relative_intensity": 0, "raman_active": false, "kinetic_energy": "O 100%", "motion": "turns PO₄ groups"}, {"frequency_cm-1": 433, "symmetry": "Eg", "relative_intensity": null, "raman_active": true, "kinetic_energy": "O 99%", "motion": "bends PO₄ groups"}, {"frequency_cm-1": 460, "symmetry": "Eu (⊥ c)", "relative_intensity": 0, "raman_active": false, "kinetic_energy": "O 95%", "motion": "bends PO₄ groups"}, {"frequency_cm-1": 506, "symmetry": "Au (∥ c)", "relative_intensity": 7, "raman_active": false, "kinetic_energy": "O 75%, P 24%", "motion": "bends PO₄ groups"}, {"frequency_cm-1": 563, "symmetry": "Ag", "relative_intensity": null, "raman_active": true, "kinetic_energy": "O 87%", "motion": "bends PO₄ groups"}, {"frequency_cm-1": 583, "symmetry": "Eu (⊥ c)", "relative_intensity": 16, "raman_active": false, "kinetic_energy": "O 73%, P 27%", "motion": "bends PO₄ groups"}, {"frequency_cm-1": 593, "symmetry": "Eg", "relative_intensity": null, "raman_active": true, "kinetic_energy": "O 70%, P 28%", "motion": "bends PO₄ groups"}, {"frequency_cm-1": 917, "symmetry": "Au (∥ c)", "relative_intensity": 10, "raman_active": false, "kinetic_energy": "O 95%", "motion": "stretches P–O symmetrically"}, {"frequency_cm-1": 923, "symmetry": "Eu (⊥ c)", "relative_intensity": 100, "raman_active": false, "kinetic_energy": "O 57%, P 43%", "motion": "stretches P–O antisymmetrically"}, {"frequency_cm-1": 930, "symmetry": "Eg", "relative_intensity": null, "raman_active": true, "kinetic_energy": "O 60%, P 40%", "motion": "stretches P–O antisymmetrically"}, {"frequency_cm-1": 939, "symmetry": "Ag", "relative_intensity": null, "raman_active": true, "kinetic_energy": "O 99%", "motion": "stretches P–O symmetrically"}, {"frequency_cm-1": 1085, "symmetry": "Au (∥ c)", "relative_intensity": 38, "raman_active": false, "kinetic_energy": "O 60%, P 40%", "motion": "stretches P–O antisymmetrically"}, {"frequency_cm-1": 1166, "symmetry": "Ag", "relative_intensity": null, "raman_active": true, "kinetic_energy": "O 56%, P 44%", "motion": "stretches P–O antisymmetrically"}]}, "ground_state": {"method": "r²SCAN+U", "program": "dft", "energy_above_hull_meV_per_atom": 0, "magnetic_order": "ferromagnetic", "kind_of_order_is_decided_in_this_method": false}, "notes_on_the_results": {"notes": ["The Born charges, as means over directions and each element's atoms, are 2.78 for Ba, 2.26 for Co, 3.60 for P and −1.81 for O.", "The remaining notes are on the crystal's structure and ground state.", "The magnetic order is undecided, since the lowest states are too close to rank with confidence."]}, "run_times": {"this_property": ["r²SCAN+U finite-difference Γ-point phonons with their ground state (13 atoms, 64 k-points, spin-polarised): 6.0 min on 16 vCPUs (AMD EPYC).", "r²SCAN+U single point with Berry-phase polarisation (13 atoms, 5×5×5 k-mesh, spin-polarised): 37 s on 4 vCPUs (AMD EPYC).", "r²SCAN+U single point with Berry-phase polarisation, 13 runs (13 atoms, 5×5×5 k-mesh, spin-polarised): 34 to 52 s each on 16 vCPUs (AMD EPYC), summing to 9.2 min.", "HSE06 single point (13 atoms, 25 k-points, spin-polarised): 52 s on 16 vCPUs (AMD EPYC).", "HSE06 DFPT permittivity and Born charges with their ground state (13 atoms, 25 k-points, spin-polarised): 7.5 min on 16 vCPUs (AMD EPYC).", "Together these used 6.3 vCPU-hours."]}}